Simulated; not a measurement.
{"molecule": "SnCl3(NH2)", "what": "The cross section and rate for the ionisation of amidotrichlorotin by electrons, with its polarisability, in the gas", "formula": "H2Cl3NSn", "ligands": {"NH2": "amido"}, "about": "Each species is calculated as one molecule in vacuum, in its lowest form found. Molecules are chosen to fill series, and some have never been made.", "series": ["The ions of MCl3(NH2), in the gas", "The ions of Sn(NH2)X3, in the gas", "The ions of SnCl3X, in the gas", "The ions of SnClₙ(NH2), in the gas", "The ions of SnCl₄₋ₙ(NH2)ₙ, in the gas"], "method": {"structure": "The lowest form found of the neutral, a singlet, from starts that the learned potential OrbMol-v2 proposed. It was relaxed in ωB97X-D3(BJ), in PySCF.", "cross_section": "The binary-encounter-Bethe (BEB) model of Kim and Rudd (Phys. Rev. A 50, 3954), a formula with no fitted constant, on the binding and kinetic energies of Hartree–Fock orbitals from PySCF 2.15.1. Those are in def2-TZVP. The level with the largest share (95%) of the orbital that ωB97X-D3(BJ)'s ion lacks is moved to ωB97M-V's vertical ionisation energy, as is any that lies above that, and the others keep Hartree–Fock's energies, which are often too deep. The rates depend strongly on those levels, so they're rougher than the peak. It's the total over all the ions that a collision gives, but leaves out excitation followed by autoionisation. Orbitals of like energies are listed together. Atoms beyond Ne have that basis uncontracted, and SBKJC core potentials, after Huo and Kim (Chem. Phys. Lett. 319, 576). Ionisation from those cores is left out.", "on_G₀W₀'s_levels": "The same sum, on ωB97X-D3(BJ)'s orbitals in that basis, with their binding energies from PySCF's G₀W₀ (density-fitted, by analytic continuation), and with no level moved. Each estimates a band of the photoelectron spectrum, without spin–orbit coupling, though beyond about 20 eV a real band often breaks up into satellites. Levels that DFT puts deeper than 40 eV only keep DFT's energies, and are marked so. A level's make-up is Löwdin's, in the free atoms' orbitals.", "dipole_and_polarisability": "ωB97M-V without its VV10 term, in PySCF, with all electrons in x2c-TZVPPall and diffuse functions. The polarisability is the electronic part alone, from the dipole in small static fields."}, "checks_against_measurements": ["On 13 measured peak cross sections of main-group molecules (etchants, CO2 and halides of Si, Ga, Ge and Sn), BEB on Hartree–Fock's levels is off by a mean of 1.54 Å² (20.6%), and it misses the limits that were set beforehand (20% in values, 50% in their differences, and 85% of those with the right sign). Its mean signed error is -9.8%, and its largest is 3.71 Å². Its differences between related molecules are 38% off, and 10 of the 11 that are clearly not zero have the right sign. On those 13, BEB on G₀W₀'s levels is off by 22.7%, and misses the limits too. On 7 more (alcohols, oxides of nitrogen and C2H2), which are too few to judge, the two are off by 12.5% and 20.6%, or 16.1% and 19.5% with a rough value for SiMe4.", "The rates, and the cross sections away from the peak, aren't checked.", "On 240 measured photoelectron bands up to 20 eV, of 50 small closed-shell molecules with no metal (matched in order), G₀W₀ is off by a mean of 0.24 eV (1.6%) and at most 1.0 eV, which passes the limit of 3% that was set beforehand. On 58 measured first bands of closed shells, many with heavy atoms, G₀W₀ is off by a mean of 0.15 eV (1.3%) and at most 0.5 eV, which passes the limit of 3% that was set beforehand. Radicals' aren't checked.", "On 16 measured polarisabilities (of hydrides, halides, three metallocenes and OsO4), ωB97M-V is off by a mean of 0.31 Å³ (3.6%), which passes the limit of 6% that was set beforehand, as do its trends. It had no case like this one, so this counts as unchecked."], "vertical_ionisation_energy_eV": {"ωB97M-V": 10.72, "PBE0-D3(BJ)": 10.51, "r²SCAN-D4": 10.33, "B2GP-PLYP-D3(BJ)": 10.69, "CCSD(T)": 10.77}, "Hartree–Fock_orbitals_[binding_eV,kinetic_eV,electrons]": [[12.0, 38.0, 2, "moved to the ionisation energy"], [12.9, 23.8, 6], [13.3, 23.9, 6], [14.7, 21.4, 4], [15.5, 27.8, 2], [18.5, 34.8, 2], [18.7, 20.2, 2], [29.6, 14.6, 4], [30.2, 17.0, 2], [31.5, 44.5, 2], [424.0, 601.9, 2]], "BEB_cross_section_Å²": {"12 eV": 0.129, "15 eV": 1.41, "20 eV": 4.95, "30 eV": 9.77, "50 eV": 13.7, "70 eV": 14.4, "100 eV": 13.9, "200 eV": 10.8, "500 eV": 6.23, "1000 eV": 3.74}, "its_peak": {"eV": 72, "Å²": 14.4}, "BEB_rate_coefficient_for_Maxwellian_electrons_m³_per_s": {"kT = 2 eV": {"value": 1.9e-16, "with_the_methods'_highest_and_lowest_ionisation_energies": [1.9e-16, 2.1e-16]}, "kT = 3 eV": {"value": 2.1e-15, "with_the_methods'_highest_and_lowest_ionisation_energies": [2.1e-15, 2.2e-15]}, "kT = 5 eV": {"value": 1.7e-14, "with_the_methods'_highest_and_lowest_ionisation_energies": [1.6e-14, 1.7e-14]}, "kT = 10 eV": {"value": 9.5e-14, "with_the_methods'_highest_and_lowest_ionisation_energies": [9.5e-14, 9.7e-14]}}, "on_G₀W₀'s_levels": {"G₀W₀_levels_[binding_eV,kinetic_eV,electrons,make-up]": [[11.0, 39.8, 2, "81% N 2p"], [12.1, 24.0, 6, "99% Cl 3p"], [12.4, 26.2, 2, "85% Cl 3p"], [12.5, 23.0, 4, "96% Cl 3p"], [13.9, 21.6, 4, "78% Cl 3p"], [14.5, 28.0, 2, "39% Cl 3p, 37% N 2p"], [17.4, 35.3, 2, "64% N 2p, 31% H 1s"], [17.5, 19.8, 2, "36% Cl 3p, 29% Sn 5s"], [25.1, 14.7, 4, "88% Cl 3s"], [25.9, 21.6, 2, "67% Cl 3s"], [27.3, 40.4, 2, "49% N 2s, 22% H 1s"], [392.7, 601.4, 2, "100% N 1s", "DFT's"]], "BEB_cross_section_Å²": {"12 eV": 0.0936, "15 eV": 2.08, "20 eV": 6.05, "30 eV": 11.3, "50 eV": 15.4, "70 eV": 16.1, "100 eV": 15.4, "200 eV": 11.8, "500 eV": 6.75, "1000 eV": 4.04}, "its_peak": {"eV": 68, "Å²": 16.1}, "BEB_rate_coefficient_for_Maxwellian_electrons_m³_per_s": {"kT = 2 eV": 2.6e-16, "kT = 3 eV": 2.7e-15, "kT = 5 eV": 2e-14, "kT = 10 eV": 1.1e-13}, "agreement": "Its first level, at 10.98 eV, is 2% above ωB97M-V's vertical ionisation energy. Its peak is 11% above that on Hartree–Fock's levels, and its rate at kT = 3 eV is 29% above theirs."}, "in_ωB97M-V": {"dipole_moment_D": 2.42, "mean_polarisability_Å³": 13.1}, "atoms_in_ωB97X-D3(BJ)_Å": "Sn 0.000 0.000 0.000; Cl 1.915 0.571 1.133; Cl -1.255 1.898 -0.193; Cl -1.092 -1.547 1.276; N 0.280 -0.756 -1.814; H 0.797 -1.627 -1.818; H 0.714 -0.110 -2.462", "run_times": ["ωB97X-D3(BJ) relaxations of a neutral species, with its vibrations, and its single points in four functionals and with spin–orbit coupling, and its ions at that structure, its Hartree–Fock orbitals and its dipole in small fields, in PySCF (7 atoms): 557 s on 8 vCPUs (AMD EPYC).", "ωB97X-D3(BJ) single points of a neutral and its cation, with the neutral's Hartree–Fock orbitals and G0W0 levels, in PySCF (7 atoms): 58 s on 4 vCPUs (Intel Xeon)."]}